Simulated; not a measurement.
{"formula": "LuRh3C", "space_group": "Pm-3m", "property": "Bader charges", "method": {"name": "r²SCAN, with Bader's analysis of the density", "program": "our DFT code", "known_error": "In our tests on over 100 crystals, our DFT code's and VASP's mean charges of an element differed by 0.01 e in the median, and by about 0.3 e at most, in perchlorates, where our DFT code's match a calculation with all the electrons."}, "notes": ["A Bader charge is not an oxidation state: in a salt it's usually smaller, and in an alloy it also counts how the atoms share the space.", "Our own script averages the atoms' charges, and gives any maximum of the density on a bond between two like atoms of a non-metal or metalloid to those atoms.", "Electrons between the atoms, as in an electride, count as an atom's unless the density has a maximum there."], "values": {"mean_charges_e": {"Lu": 1.7, "Rh": -0.31, "C": -0.77}, "mean_basin_volumes_Å3": {"Lu": 12.9, "Rh": 16.5, "C": 7.5}}, "structure": {"cell": {"a": 4.118}, "sites": [["Lu", "1a", 0, 0, 0], ["Rh", "3c", 0, 0.5, 0.5], ["C", "1b", 0.5, 0.5, 0.5]], "relaxed_in": "r²SCAN", "starting_structure": "a calculated one from the Materials Project"}, "ground_state": {"method": "r²SCAN", "program": "our DFT code", "energy_above_hull_meV_per_atom": 27, "magnetic_order": "none"}, "run_times": {"this_property": ["Our DFT code, r²SCAN single point with Bader charges (5 atoms, 1,372 k-points): 11 s on 4 vCPUs (AMD EPYC)."]}}